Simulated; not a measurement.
{"formula": "Lu2WO6", "space_group": "P2_12_12_1", "property": "point defect", "of": {"defect": "F on O's site", "site": ["O", "4a", 0.09, 0.8421, 0.032]}, "method": {"name": "r²SCAN supercell at one k-point, searched from several starting structures in PBEsol, relaxed in VASP, given its energies by single points in our DFT code, corrected for its size, and set against HSE06's band edges", "program": "VASP 6.6.1 for the supercells' structures, with our DFT code for their energies, our DFT code for the band edges and the permittivity, and pydefect 0.10.1 for the correction", "known_error": "Twenty donors' levels were 0.15 eV from measured ones on average, but the seven deeper than 0.1 eV were 0.4 off and the worst 1.4; formation energies were 0.5 eV off for Schottky and Frenkel pairs, nearly all in halides, and a like calculation of neutral oxygen vacancies was 0.8 eV off. All those tests but the oxygen vacancies' had VASP's energies for the supercells, and not our DFT code's. The cells weren't relaxed again in our DFT code, which would usually change the energies only slightly. A capture's relaxation and emission peak are more sensitive to that."}, "notes": ["The remaining notes are on the crystal's structure and ground state.", "In a wide-gap oxide of Ti, V, Nb, Ta, Mo or W, the gap in r²SCAN is typically 0 to 15% below the measured edge of absorption, by our tests.", "With spin–orbit coupling a gap in r²SCAN is usually too narrow, so it needn't be nearer the real one than the gap without."], "caution": "Some of these results are doubtful; see the notes after them.", "structure": {"cell": {"a": 5.135, "b": 8.94, "c": 9.753}, "sites": [["Lu", "4a", 0.0147, 0.1038, 0.4674], ["Lu", "4a", 0.04, 0.2194, 0.8736], ["W", "4a", 0.0376, 0.4948, 0.3448], ["O", "4a", 0.09, 0.8421, 0.032], ["O", "4a", 0.1778, 0.6381, 0.8182], ["O", "4a", 0.1776, 0.9543, 0.302], ["O", "4a", 0.1975, 0.6412, 0.2345], ["O", "4a", 0.2345, 0.1155, 0.0699], ["O", "4a", 0.2468, 0.5896, 0.4955]], "relaxed_in": "r²SCAN", "starting_structure": "a calculated one from the Alexandria database"}, "values": {"host_band_gap_eV": 4.97, "stable_charges": [1, 0], "further_charges_may_be_stable": true, "transition_levels": [{"charges": "+1/0", "above_valence_band_eV": 4.14, "below_conduction_band_eV": 0.83}], "formation_energy_with_fermi_level_at_valence_band_top_eV": {"+1": -3.1, "0": 1.04, "-1": 6.72}, "formation_energy_with_fermi_level_in_mid_gap_eV": -0.62, "growth_for_these_energies": {"favours_the_defect": "most", "chemical_potentials_from_elements_at_0_K_eV": {"F": -4.14, "O": -3.15}, "in_equilibrium_with": ["elemental W", "solid WO₂ from the Materials Project", "solid Lu₃O₂F₅ from the Materials Project"]}, "unpaired_electrons": {"+1": 0, "0": 1}, "capture_of_a_carrier": {"charge_before": 0, "captures": "hole", "zero_phonon_line_eV": 4.14, "relaxation_energy_eV": 0.97, "mean_phonon_energy_meV": 79, "huang_rhys_factor": 12.3, "classical_barrier_to_nonradiative_capture_eV": 2.58, "emission_peak_if_radiative_eV": 3.17, "emission_width_at_300_K_eV": 0.68}}, "ground_state": {"method": "r²SCAN", "program": "our DFT code", "energy_above_hull_meV_per_atom": 25, "magnetic_order": "none"}, "notes_on_the_results": {"notes": ["Charges from +1 to −1 were calculated, in a supercell of 72 atoms whose images lie 10.3 Å apart. There, at one mean-value k-point, away from Γ, VASP relaxed twelve defect structures with PBEsol, and then, with r²SCAN, the best at each charge that the defect held. A relaxation stops, often at its first step in the second functional, once it is predicted to gain under 4 meV more in the first or 8 meV in the second, and that gain is counted. One that runs out of steps may have up to 50 meV left. The size correction (after Kumagai and Oba) uses a static permittivity of 17.1 to 19.3 by axis. Of three sites it is on the one that is lowest at a charge of +1, by 0.01 and 0.20 eV in PBEsol. Its other charges were started only there, and on another site its levels may differ. Of the six sites that O has, only three were calculated.", "Aligned by the mean electrostatic potential, HSE06's valence-band top lies 0.78 eV below r²SCAN's, and its conduction-band bottom 0.45 eV above r²SCAN's, whose gap is 3.73 eV with the supercell's settings. These values leave out spin–orbit coupling, which narrows the ground state's gap by 0.15 eV. Unless it is said below, a deep level stays put while those edges move, so its depth changes by that edge's shift.", "The formation energies and levels are from single points in our DFT code with r²SCAN, at the same k-point, on the structures that VASP relaxed: the perfect cell's and the defect's at charges of +1, 0 and −1. The elements' energies are our DFT code's too, as the chemical potentials are. The structures, the spins, the orbitals that decide which states count and the relaxation that follows a capture are VASP's. So are r²SCAN's own gap and band edges above, and the energy by which the perfect crystal traps a carrier, which therefore compares only roughly with the energies here.", "At a charge of +1, it has 1 W at 2.20 Å, 2 Lu at 2.23 to 2.27 Å and 2 O at 2.55 Å, where O had 1 W at 1.93 Å, 2 Lu at 2.19 Å and 2 O at 2.58 Å. At a charge of 0, with one unpaired electron and 78% of the atoms' spin on one W, it has 2 Lu at 2.20 to 2.23 Å, 1 W at 2.22 Å and 3 O at 2.58 to 2.65 Å, where O had 1 W at 1.93 Å, 2 Lu at 2.19 Å and 3 O at 2.58 to 2.81 Å.", "At a charge of 0 the defect can capture a hole from the valence-band top, which frees 4.14 eV. The atoms then move, by 2.3 amu^½ Å in mass-weighted distance, and give 0.97 eV to phonons, so the emission peaks at 3.17 eV. Of that relaxation, 0.32 eV is the correction for the cell's size, mostly for the ions' polarisation beyond it. The motion and its forces are only those within the cell. By the forces that set off that motion, the phonons' mean energy is 79 meV, and so the Huang–Rhys factor is 12. That makes the band 0.65 eV wide at half its height in the cold, and 0.68 eV at 300 K. The two states' parabolas cross 2.6 eV up, which is the classical barrier to capture without light. Any error in HSE06's gap passes into these energies. Stiff modes rule the phonons' mean energy, so the Huang–Rhys factor is a lower bound. The hole is taken from its band's edge, though by this method it first traps itself in this crystal, by 0.93 eV, which would lower the zero-phonon line by as much. In our tests in GaN, this method's emission peaks were 0.15 to 0.9 eV too low.", "At a charge of −1 the extra electrons spread widely from each of the search's usual starting structures that settled in PBEsol, whose conduction band lies too low. So four distorted starting structures were relaxed again at a k-point where that band lies 0.05 eV higher. None gave a settled structure with those electrons localised in the gap. A DX centre isn't ruled out.", "F₂ and O₂ are taken as no richer than at 1000 K and 1 bar, and all else is at 0 K. With the Fermi level less than 3.10 eV above the valence-band top its energy is below zero, so it would form until it had pushed the Fermi level back. The supercell's shape and volume were held, and the strain around this F reaches its images, so the formation energies may be too high or too low.", "At a charge of −1, where it isn't stable, the last carriers may be the band's own, which only so small a cell holds near the defect. Only the nearest neighbours are listed, so longer bonds may be left out. In such a compound of W, HSE06's gap may be too wide as well as too narrow, and the levels' depths err with it. The edges' error also passes into the formation energies of charged states, and of those with a shallow or localised carrier.", "The remaining notes are on the crystal's structure and ground state.", "The crystal lies 25 meV per atom above another structure of this formula, a measured one (COD 7712111) in space group P2/c.", "The ground state's band edges weren't searched for again with spin–orbit coupling, so its gap with that may be too wide."]}, "run_times": {"this_property": ["Our DFT code, r²SCAN single point (36 atoms, 24 k-points): 34 s on 4 vCPUs (AMD EPYC).", "Our DFT code, HSE06 single point with band energies (36 atoms, 18 k-points, bands at 3 k-points): 5.7 min on 16 vCPUs (AMD EPYC).", "Our DFT code, r²SCAN single point with band energies (36 atoms, 54 k-points, bands at 4 k-points): 16 s on 16 vCPUs (AMD EPYC).", "Our DFT code, r²SCAN DFPT Γ-point phonons, permittivity and Born charges with their ground state (36 atoms, 24 k-points, further k-points of its own for the field's response): 3.0 min on 16 vCPUs (AMD EPYC).", "pydefect, finite-size charge corrections, 14 runs: 2 to 3 s each on 4 vCPUs (AMD EPYC), summing to 34 s.", "Our DFT code, r²SCAN single point, 4 runs (72 atoms, 1 k-point): from 20 s (charged cell) to 2.9 min (spin-polarised) on 4 vCPUs (Intel Xeon), summing to 6.3 min.", "Its runs, timed or not, include those on the perfect crystal, and any on an element, but not those behind its hull of competing phases."]}}